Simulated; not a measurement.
{"formula": "ScH2I3", "space_group": "P6_3/mmc", "property": "effective masses", "method": {"name": "r²SCAN+rVV10 without spin–orbit coupling or phonons, as the bare bands' conductivity masses, averaged over each edge's carriers at 300 K", "program": "The DFT code and BoltzTraP2 26.3.1", "known_error": "In our tests against HSE06 with spin–orbit coupling, r²SCAN's mean masses were 8% off for the electrons of 12 semiconductors and 13% off for the holes of nine, which were mostly too light."}, "notes": ["A carrier's mass is the harmonic mean over directions.", "The distance to the next band is the least at one k-point, among the states within 0.1 eV of the edge.", "The remaining notes are on the crystal's structure and ground state.", "The gap of a halide in r²SCAN+rVV10 is typically 25 to 35% too narrow, by our tests."], "structure": {"cell": {"a": 8.108, "c": 6.991}, "sites": [["Sc", "2a", 0, 0, 0], ["H", "4f", "1/3", "2/3", 0.1967], ["I", "6h", 0.8369, 0.6738, 0.25]], "relaxed_in": "r²SCAN+rVV10", "starting_structure": "a calculated one from the Alexandria database"}, "values": {"electron_mass_mₑ": 0.91, "electron_masses_by_direction_mₑ": {"in the ab plane": 1.9, "along c": 0.45}, "electron_density_of_states_mass_mₑ": 1.0, "effective_density_of_conduction_states_at_300_K_per_cm3": 2.6e+19, "conduction_bottom_at": "Γ", "distance_to_the_next_conduction_band_eV": 1.09, "hole_mass_mₑ": 1.2, "hole_masses_by_direction_mₑ": {"in the ab plane": 1.0, "along c": 1.6}, "hole_density_of_states_mass_mₑ": 1.1, "effective_density_of_valence_states_at_300_K_per_cm3": 3.1e+19, "valence_top_at": "Γ", "distance_to_the_next_valence_band_eV": 0.34}, "ground_state": {"method": "r²SCAN+rVV10", "program": "dft", "energy_above_hull_meV_per_atom": 50, "magnetic_order": "none"}, "run_times": {"this_property": ["r²SCAN+rVV10 single point with band energies (12 atoms, 36 k-points, bands at 20 k-points): 14 s on 4 vCPUs (Intel Xeon).", "r²SCAN+rVV10 single point with band energies, 4 runs (12 atoms, 36 k-points): from 8 s (bands at 131 k-points) to 12 s (bands at 85 k-points) on 16 vCPUs, summing to 40 s.", "BoltzTraP2, band interpolation and Boltzmann transport (12 atoms, 4 bands, 208 irreducible k-points): 3 s on 4 vCPUs (AMD EPYC).", "Together these used 12 vCPU-minutes."]}}